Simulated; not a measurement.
{"formula": "LaCuHf2N4", "space_group": "Cmcm", "property": "lattice thermal conductivity", "of": {"temperature_K": 300}, "method": {"name": "the phonons' Boltzmann equation with three-phonon, four-phonon and isotope scattering, and wave-like tunnelling between branches, on forces from r²SCAN", "program": "The DFT code, phono3py 4.13 and FourPhonon 1.3, with our own scripts for the force constants", "known_error": "In our test of r²SCAN near 300 K on 44 crystals that are bonded in three dimensions, it lay typically 13% above single crystals' measured values and 50% above polycrystals', and one in ten was off by a factor of 2."}, "notes": ["The crystal is taken as perfectly ordered, and any mixing of its elements on one kind of site, as in a solid solution, would usually lower the conductivity, and greatly if their masses differ widely.", "The conductivity is a mean over directions, for the perfect lattice as it is at 0 K, whether or not that survives to this temperature.", "The force constants were fitted to the forces in 86 randomly displaced supercells, with Born charges found by perturbation theory with r²SCAN.", "The strongest bonds set the cubic forces' share, which says little of a loosely held atom.", "The carriers' medians are weighted by the heat that each mode carries, and that of the free path needn't be the product of the other two. These medians follow whichever modes still carry the heat, so more scattering can raise them.", "The carriers' speed along a direction is only its part that way, and the figures that name no direction are of the mean.", "Branches are counted from the lowest at each wavevector.", "The phonons' mesh has 650 wavevectors, and a listed mode's share of the heat is that of all its equivalent wavevectors together. The modes nearest Γ also stand for the longer waves that the mesh misses, so their shares, and those of the lowest frequencies, depend on the mesh.", "Tunnelling between branches is in the conductivity, and is left out of the shares of the heat and of the medians.", "Wavevectors q are in the reciprocal axes of the conventional cell.", "The values leave out spin–orbit coupling."], "caution": "The crystal's structure or ground state is in some doubt; see the notes after the results.", "structure": {"cell": {"a": 3.302, "b": 10.955, "c": 11.208}, "sites": [["La", "4c", 0, 0.1028, 0.25], ["Cu", "4c", 0, 0.8375, 0.25], ["Hf", "8f", 0, 0.3657, 0.0556], ["N", "4a", 0, 0, 0], ["N", "4c", 0, 0.4417, 0.25], ["N", "8f", 0, 0.2634, 0.6051]], "relaxed_in": "r²SCAN", "starting_structure": "a calculated one from the Alexandria database"}, "values": {"conductivity_W_per_m_K": 5.3, "conductivity_by_axis_W_per_m_K": {"a": 7.5, "b": 4.8, "c": 3.6}, "isotopically_pure_conductivity_W_per_m_K": 5.3, "conductivity_in_100_nm_grains_W_per_m_K": 3.8, "conductivity_by_axis_within_one_100_nm_grain_W_per_m_K": {"a": 6.1, "b": 3.1, "c": 2.4}, "frequency_below_which_heat_is_carried_in_100_nm_grains_cm-1": {"50%": 100, "90%": 253}, "percent_of_heat_by_the_lowest_three_branches_in_100_nm_grains": 38, "lattice_thermal_diffusivity_mm2_per_s": 2.0, "isochoric_heat_capacity_MJ_per_m3_K": 2.64, "heat_carriers": {"median_free_path_nm": 19, "median_speed_km_per_s": 2.8, "median_lifetime_ps": 7.1, "percent_of_heat_capacity_that_carries_half_the_heat": 1.2}, "heat_carriers_along_the_best_direction": {"median_speed_km_per_s": 2.0, "median_lifetime_ps": 4.7, "percent_of_heat_capacity_that_carries_half_the_heat": 2.4}, "heat_carriers_along_the_worst_direction": {"median_speed_km_per_s": 2.2, "median_lifetime_ps": 15, "percent_of_heat_capacity_that_carries_half_the_heat": 0.21}, "frequency_below_which_heat_is_carried_cm-1": {"50%": 69, "90%": 202}, "percent_of_heat_by_frequency_cm-1": {"0 to 50": 33, "50 to 100": 30, "100 to 150": 17, "150 to 200": 9, "200 to 250": 3, "250 to 300": 1, "300 to 350": 1, "over 350": 4}, "percent_of_heat_by_branch": {"1": 15, "2": 19, "3": 19, "4": 3, "5": 4, "6": 2, "7 to 48": 38}, "modes_that_carry_the_most_heat": [{"branch": 3, "at": "q = (0, 1/5, 0)", "equivalent_wavevectors": 2, "frequency_cm-1": 39, "speed_km_per_s": 6.2, "lifetime_ps": 70, "percent_of_heat": 5.7}, {"branch": 3, "at": "q = (0, 1/5, 1/5)", "equivalent_wavevectors": 4, "frequency_cm-1": 51, "speed_km_per_s": 5.6, "lifetime_ps": 25, "percent_of_heat": 2.9}, {"branch": 3, "at": "q = (0, 0, 1/5)", "equivalent_wavevectors": 2, "frequency_cm-1": 35, "speed_km_per_s": 5.7, "lifetime_ps": 34, "percent_of_heat": 2.3}, {"branch": 3, "at": "q = (1/13, 0, 1/5)", "equivalent_wavevectors": 4, "frequency_cm-1": 57, "speed_km_per_s": 5.7, "lifetime_ps": 15, "percent_of_heat": 2.1}, {"branch": 2, "at": "q = (1/13, 1/5, 0)", "equivalent_wavevectors": 4, "frequency_cm-1": 37, "speed_km_per_s": 3.5, "lifetime_ps": 37, "percent_of_heat": 2.0}, {"branch": 1, "at": "q = (1/13, 0, 0)", "equivalent_wavevectors": 2, "frequency_cm-1": 24, "speed_km_per_s": 3.1, "lifetime_ps": 69, "percent_of_heat": 2.0}, {"branch": 2, "at": "q = (1/13, 1/5, 1/5)", "equivalent_wavevectors": 8, "frequency_cm-1": 42, "speed_km_per_s": 3.3, "lifetime_ps": 20, "percent_of_heat": 1.6}, {"branch": 2, "at": "q = (0, 0, 1/5)", "equivalent_wavevectors": 2, "frequency_cm-1": 21, "speed_km_per_s": 3.4, "lifetime_ps": 69, "percent_of_heat": 1.6}], "heat_capacity_weighted_anharmonic_linewidth_percent_of_frequency": 2.5, "cubic_forces_at_classical_thermal_displacements_percent_of_harmonic": 13, "four_phonon_percent_of_heat_carrying_phonons_scattering": 11, "tunnelling_percent_of_conductivity": 7}, "ground_state": {"method": "r²SCAN", "program": "dft", "energy_above_hull_meV_per_atom": 38, "magnetic_order": "none"}, "notes_on_the_results": {"notes": ["The conductivity would be 13% higher without four-phonon scattering, and 2% lower in the relaxation-time approximation.", "Our own correction for the longest sound waves, which phono3py's mesh samples poorly, gives 12% of the conductivity.", "The grains' walls are taken to scatter every phonon. The conductivity in grains includes 0.36 W/(m K) of tunnelling, which was calculated again with the walls' scattering added to the modes' widths. The values by axis within one grain include tunnelling.", "Tunnelling isn't calculated again for the mean values without four-phonon scattering and with one isotope of each element, but is held at 0.36 W/(m K).", "By the fitted force constants, the lowest optical mode at Γ is 65 cm⁻¹, moving the atoms mostly along a, with 71% of its kinetic energy on Hf and 17% on Cu; and the lowest mode of the waves that double the cell, at q = (0, 0, 1/2), is 42 cm⁻¹, moving the atoms mostly along a, with 67% of its kinetic energy on Hf, 16% on La and 11% on Cu. A mode can be low because its atoms are heavy, so these shares needn't show which atom is held most loosely.", "A separate calculation of its harmonic spectrum, by frozen waves, found no imaginary mode at its own wavevectors.", "The remaining notes are on the crystal's structure and ground state.", "In r²SCAN, a gap as narrow as this crystal's is often half the real one, or less."]}, "run_times": {"this_property": ["Drawing of randomly displaced supercells: 2 s on 4 vCPUs (AMD EPYC).", "r²SCAN single point, 90 runs: from 24 s (48 atoms, 45 k-points) to 3.5 min (80 atoms, 45 k-points) on 16 vCPUs, summing to 1.8 h.", "r²SCAN DFPT permittivity and Born charges with their ground state (16 atoms, 192 k-points, further k-points of its own for the field's response): 90 s on 16 vCPUs (AMD EPYC).", "phono3py and FourPhonon, phonon Boltzmann transport with three-phonon scattering and randomly sampled four-phonon processes, after a fit of force constants to given forces (16 atoms, 650 three-phonon q-points): 4.6 min on 16 vCPUs (AMD EPYC).", "Together these used 31 vCPU-hours."]}}